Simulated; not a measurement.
{"what": "Modifying a surface, as before an etch: added I, on a rearranged form of bare C54-TiSi₂(001)", "coverage": "1 I atom in the cell, which is 0.6 per nm², or 1/8 for each (1×1) cell of the unreconstructed face", "series": "The coverage changes, through 1, 6, 8, 12 and 18 in the cell.", "method": "Plane-wave PAW DFT in our DFT code, with a smooth cutoff centred on 570 eV, a Γ-centred 3×3 mesh, a dipole correction, and Gaussian smearing of 0.2 eV, extrapolated to zero. Slabs and gases were relaxed in r²SCAN+rVV10. RPBE and rev-vdW-DF2 are single points on the r²SCAN+rVV10 structures and lattice, and of those only rev-vdW-DF2 has dispersion. The cell keeps the untreated lattice, so a modified layer can be strained. Energies have no zero-point, thermal or spin–orbit terms, and none is a barrier. Each slab's energy had a search for lower electronic states, spin-polarised ones included. Each gas is the lowest of a few shapes, in each functional's own lowest spin, which needn't be the measured ground state.", "starting_surface": "Ti₃₂Si₆₄, over 156.7 Å². The slab was cut from the bulk crystal, with 4 atomic layers. The lowest 2 are held at the bulk's places. This four-layer slab takes a slight (2×1) distortion, which is calculated and not a measured one. All that, and any count in its name, describes the surface as it was first made. A further search with nothing added, on learned potentials and then in DFT, found a rearranged form, which is the start here. Its energy against the first, in eV a cell, is -1.05 in r²SCAN+rVV10, -0.67 in RPBE and -0.69 in rev-vdW-DF2. Back bonds broken: 12 Si–Ti and 5 Si–Si. New ones: 1 Ti–Ti, 6 Si–Si and 7 Si–Ti. Atoms other than H, N, O, S and halogens that lie over 1.2 Å from the first places that they best match: 5 Si (up to 3.8 Å; 1 lifted, by up to 1.5) and 2 Ti (up to 3.9 Å). Its top, from which heights count, lies 1.5 Å above the first form's. A real surface needn't have this form.", "search": "Basin hopping with short anneals, on the learned potentials PET-MAD-XS and PET-MAD-S (1.6), which have no spin, tried 5,132 structures, with the added atoms on the surface, in its bonds and beneath it. The lowest from a search that began on the surface as it was first made was a start and a candidate too. The lowest structures at a neighbouring coverage (after a further search) and with other added elements were also tried here, first on a learned potential. The surface's own atoms could move, but none was added or lost. A structure didn't count if a molecule had come off, if two like added atoms had bonded, if one lay among the held atoms, or if it stood over 6 Å above the starting top. DFT calculated 19 of them and relaxed 6, with PET-MAD-S choosing the optimiser's steps. DFT ranked them without spin, apart from the few that had a search for lower states. The lowest in this cell needn't be the real surface's form, nor one that it can reach.", "known_errors": "This surface's values haven't been checked against measurements. On elemental metals, r²SCAN+rVV10 overbound 14 measured adatoms by a mean 12% of their bonds (0.41 eV), and RPBE erred by 5%. Against nine measured enthalpies of reactions among main-group gases, the bare electronic energies were off by a mean 2% (0.16 eV) in r²SCAN+rVV10, 8% in RPBE, 5% in rev-vdW-DF2 and 2% in HSE06. Against four of tungsten's fluorides, which also lack spin–orbit coupling, r²SCAN+rVV10 overbound by a mean 7% (0.9 eV). Removal energies haven't been checked against measurements, and aren't etch rates. They can jump by several eV between coverages, with how well the hole heals. Of about 1,600 whose remaining atoms another calculation also reached, a fifth were over 10% lower with the rest in its lowest known form. RPBE's removal energies can be far below the others'. In one test each on Si, TiN and HfO₂, relaxing the slabs in RPBE at its own volume raised them by 1, 5 and 19% (up to 0.65 eV), which closed under a fifth of that difference. A second search, twice as hard and from another seed, ended over 0.05 eV a cell above or below the first in 3 of 78 plain overlayers, and in 33 of 76 rebuilt layers. Those 33 differed by a median 3% of the mean reaction energy (0.04 eV), and four by over 10%. On the same structures and one k-point, VASP differed from our DFT code by a mean 0.7% in both 173 reaction energies (0.01 eV) and 100 removal energies (0.03 eV).", "lowest_structure_in_r²SCAN+rVV10": "The added atoms lie on the surface, and break none of its back bonds.", "reaction_energies_eV (negative is downhill)": [{"reaction": "1/2 I₂(g) → I(surface)", "mean_from_the_starting_surface": {"r²SCAN+rVV10": -2.09, "RPBE": -1.4, "rev-vdW-DF2": -1.94}, "methods_on_its_sign": "they agree"}, {"reaction": "I(g) → I(surface)", "mean_from_the_starting_surface": {"r²SCAN+rVV10": -3.14, "RPBE": -2.39, "rev-vdW-DF2": -3.06}, "methods_on_its_sign": "they agree"}, {"reaction": "HI(g) → I(surface) + 1/2 H₂(g)", "mean_from_the_starting_surface": {"r²SCAN+rVV10": -2.04, "RPBE": -1.36, "rev-vdW-DF2": -1.93}, "methods_on_its_sign": "they agree"}], "taking_off_an_atom": {"about": "The energy to take one atom of the surface into the gas, alone or with ligands from within 5 Å. PET-MAD-S ranked up to 12 unlike atoms that have enough within that reach, mostly with only their own and the nearest others, and DFT relaxed what the easiest of those left behind. That had no further search, so each value is an upper bound on its reaction's energy in this cell. A lone atom was taken from a modified site. Bonds and moves are net changes, since a like atom can drop into the hole. Only these products were tried.", "from_this_surface": [{"leaves_as": "Ti(g)", "its_unpaired_electrons_in_r²SCAN+rVV10": 4, "energy_eV": {"r²SCAN+rVV10": 6.86, "RPBE": 6.44, "rev-vdW-DF2": 7.17}, "methods_on_the_sign": "they agree", "bonds_cut": {"Ti–Ti": 1, "Si–Ti": 6, "Ti–I": 1}, "net_bonds_gained_by_the_rest": {"Si–Si": -1}, "atoms_tried": 2, "largest_move_of_the_rest_Å": 1.23}], "from_the_starting_surface": [{"leaves_as": "Ti(g)", "its_unpaired_electrons_in_r²SCAN+rVV10": 4, "energy_eV": {"r²SCAN+rVV10": 6.74, "RPBE": 6.46, "rev-vdW-DF2": 7.1}, "methods_on_the_sign": "they agree", "bonds_cut": {"Ti–Ti": 1, "Si–Ti": 6}, "atoms_tried": 8, "largest_move_of_the_rest_Å": 0.59}]}, "the_modified_layer": {"about": "All in r²SCAN+rVV10, as means over each group. For the surface's own atoms, two numbers are the values before and after the modification. Bonds are judged by distance. A back bond joins two of the starting surface's atoms, other than H and terminal groups, and counts as broken once it's 25% longer or another atom has gone into it. ICOHP (more negative for a stronger covalent bond, and not a bond energy) and the bond order ICOBI come from our DFT code's own, still provisional projection, and compare only between bonds of the same elements. Bader's charges are left out where their basins are in doubt. Löwdin's depend on the projection, and show only trends.", "added_atoms": [{"atoms": "1 I, bonded to 2 Ti", "height_over_those_Å": 2.27, "Bader_charge_e": -0.57, "Löwdin_charge_e": -0.17, "I–Ti": {"length_Å": 2.9, "range_Å": [2.86, 2.94], "ICOHP_eV": -1.9, "ICOBI": 0.41}}], "lowest_and_highest_added_atom_over_the_starting_top_Å": [0.7, 0.7], "mean_distance_to_the_nearest_like_added_atom_Å": {"I": 12.55}, "the_surface's_atoms": [{"atoms": "2 Ti, bonded to 1 I of the added atoms", "rise_Å": 0.05, "Bader_charge_e": [1.18, 1.23], "change_of_Löwdin_charge_e": -0.02, "back_bonds_an_atom": {"before": 7.0, "kept": 7.0}, "kept_back_bonds": {"to": "Si, Ti", "length_Å": [2.66, 2.723], "ICOHP_eV": [-1.87, -1.72], "ICOBI": [0.427, 0.387]}}], "broken_back_bonds_in_the_cell": 0}, "levels_eV": {"work_function_before_and_after": {"r²SCAN+rVV10": [4.5, 4.57], "RPBE": [4.3, 4.37], "rev-vdW-DF2": [4.58, 4.65]}, "its_change": {"r²SCAN+rVV10": 0.07, "RPBE": 0.07, "rev-vdW-DF2": 0.06}}, "other_structures": {"others_that_r²SCAN+rVV10_relaxed_to_within_0.01_to_0.2_eV_a_cell": 3, "some_with_other_sites_or_bonds (which needn't be the next lowest)": [{"r²SCAN+rVV10_energy_above_this_one_eV_a_cell": 0.01, "added_atoms": "1 I bonded to 2 Ti. Broken bonds of the surface's own: 5. New ones: 2."}, {"r²SCAN+rVV10_energy_above_this_one_eV_a_cell": 0.06, "added_atoms": "1 I bonded to 2 Ti. Broken bonds of the surface's own: 4. New ones: 4."}]}, "structure": {"about": "Relaxed in r²SCAN+rVV10, in Cartesian Å, and without its 48 deepest atoms.", "cell": [[12.547, 0.0, 0.0], [-1.763, 12.492, 0.0], [0.0, 0.0, 26.0]], "added": ["I 8.47 0.72 10.67"], "others": ["Si 4.19 10.20 9.99", "Si 7.47 4.11 9.23", "Si 0.01 11.55 9.20", "Si 7.79 9.95 9.13", "Si -0.46 5.05 8.49", "Ti 2.46 11.62 8.49", "Ti 10.32 10.09 8.46", "Ti 5.71 8.60 8.45", "Si 8.61 7.92 8.45", "Ti 4.99 4.03 8.43", "Si 6.72 6.16 8.43", "Ti 6.89 1.76 8.42", "Si 0.44 9.42 8.41", "Ti 9.51 5.51 8.40", "Si 11.27 7.51 8.40", "Ti 8.17 12.30 8.39", "Si 3.00 9.05 8.38", "Ti 1.36 7.02 8.33", "Si 3.99 6.42 8.33", "Si 2.08 4.56 8.31", "Si 5.41 11.25 8.27", "Si 4.30 1.62 8.25", "Si 12.45 0.13 8.19", "Si 9.27 2.93 8.14", "Si 0.08 3.58 6.44", "Ti 7.23 4.62 6.39", "Ti -0.07 10.99 6.37", "Ti 8.08 9.40 6.34", "Ti 2.79 3.10 6.33", "Si 3.41 0.48 6.32", "Si 10.78 8.82 6.31", "Ti 10.81 1.56 6.31", "Si 5.47 2.62 6.30", "Si 9.76 11.43 6.29", "Si 2.72 10.39 6.29", "Ti 6.18 0.04 6.29", "Si 0.96 1.18 6.28", "Si 6.33 7.29 6.28", "Si 5.35 9.90 6.27", "Si 8.92 6.79 6.27", "Si 4.51 5.21 6.26", "Si 10.02 4.17 6.25", "Ti 3.61 7.81 6.24", "Si 0.87 8.36 6.24", "Si 1.82 5.71 6.23", "Ti -0.87 6.25 6.23", "Si 8.05 1.99 6.20", "Si 7.18 11.99 6.19"]}, "run_times": ["r²SCAN+rVV10 relaxation of the starting surface in our DFT code, with other functionals' single points, 2 runs (96 atoms): 1,681 to 2,673 s each on 16 vCPUs (AMD EPYC, Intel Xeon).", "r²SCAN+rVV10 relaxations of a gas in our DFT code, with other functionals' single points, 5 runs (1 to 2 atoms): 29 to 745 s each on 8 vCPUs (AMD EPYC).", "r²SCAN+rVV10 relaxations with the treatment undone, in our DFT code (96 atoms): 154 s on 32 vCPUs (AMD EPYC 9755).", "r²SCAN+rVV10 relaxations of the surfaces that products leave behind, in our DFT code, with other functionals' single points, 2 runs (95 to 96 atoms): 4,772 to 7,057 s each on 32 vCPUs (Intel Xeon).", "basin hopping on the learned potentials PET-MAD-XS and PET-MAD-S (1.6), 4 runs (97 atoms): 863 to 1,479 s each on 16 vCPUs (AMD EPYC, Intel Xeon).", "r²SCAN+rVV10 relaxations of a coverage's candidates in our DFT code, with other functionals' single points, 2 runs (97 atoms): 1,771 to 14,239 s each on 32 vCPUs (AMD EPYC 9755, Intel Xeon).", "relaxations with a learned potential, and not DFT (97 atoms): 2 s on one shared H100."]}